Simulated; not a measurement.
{"step": "W((CH3)3CN)(N(CH3)2)* → W(N(CH3)2)* + (CH3)3CN*", "face": "W(110)", "about": "Part of a network of reactions for the thermal atomic layer deposition of W on itself. The slab was cut from the crystal at rev-vdW-DF2's lattice (a = 3.172 Å), and is 6.7 Å thick, with its lowest 50% of atoms held. In rev-vdW-DF2's tests of this slab with Cl, CO and an adatom, a finer k-mesh than the energies' moved an energy of adsorption by up to 0.04 eV (2.1%), a wider cell (where the site was the same) by 0.010 eV (0.5%), and more held layers by 0.02 eV (0.8%), where the percentages are of those energies' mean size.", "method": "Plane-wave PAW DFT in our DFT code. rev-vdW-DF2 made the structures and vibrations, from starts that learned potentials proposed, and r²SCAN+rVV10, optB88-vdW and RPBE are single points on those structures. optB88-vdW is close kin to rev-vdW-DF2, so their agreement shows little, and RPBE has no dispersion, so it binds large fragments too weakly. A star marks what is adsorbed. Each fragment is alone in its cell on a clean face, where a film that grows is crowded and rough. Energies are electronic, with no zero-point energy unless they say so. The slab is W64, with its lowest 32 atoms held, in a cell of 1.14 nm² by 25 Å, with a dipole correction. Its k-mesh is 3×3 for structures and 3×3 for energies, which are extrapolated from a Gaussian smearing of 0.2 eV. Each energy had a search for lower electronic states. rev-vdW-DF2's also tested for a magnet, and the other methods have spin only where it found one. Wavenumbers are with the slab held still, so by the reduced mass the stretch of a bond to one of its atoms is too low, by up to about half where that atom is much the lighter. Reactants and products are each at their lowest found, and apart, from runs that aren't among those timed here. Atoms count as bonded within 1.22 times the sum of their covalent radii plus 0.1 Å, and hollows of different stacking aren't told apart.", "search": "The learned potential PET-MAD began 18 scans and 40 guesses with the bonds half made, and refined the lowest, which it also tried at 24 other places. Another learned potential climbed from 32 copies of the lowest tops. DFT tried 3 of the lowest paths, and a lower one may exist. Moves between sites and conformers are taken to be faster than the step. One calculator jumped between all these structures, which is the likely cause of any warning on its trajectory's energy.", "known_errors": ["Against 15 barriers of small molecules on Ru, Rh, Ir and NiAl, derived from measurements (three are those of functionals that match molecular beams, one of them RPBE), the mean absolute error was 0.41 eV (46% of the mean size) in rev-vdW-DF2, 0.50 (55%) in r²SCAN+rVV10, 0.35 (39%) in optB88-vdW and 0.16 (18%) in RPBE. On average rev-vdW-DF2 put the 7 from the gas 0.56 eV (77%) too low, the 5 splittings on the surface 0.29 eV (31%) too low and the 3 recombinations 0.28 eV (22%) too high. In rev-vdW-DF2, 29 differences between them of over 0.2 eV (0.87 on average) were 58% off, and 86% had the right sign. So rev-vdW-DF2 missed our pass mark (0.2 eV and 25%, with differences under 50% off and 85% right in sign). RPBE met it. Trends between faces are barely tested. No measured case had a halogen, a precursor or a large ligand, or was on Mo or a silicide.", "In all 26 whole reactions that were checked against tabulated enthalpies (of metal halides, carbonyls and RuO₄), all four methods put the way from the gaseous precursor to the film too far uphill, by a mean 1.6 to 1.9 eV a molecule (47% to 57% of the mean size). Their spread doesn't show this error, and how it's shared among the steps is unknown.", "A random 162 steps were searched again on PET-MAD alone, about three times as hard and from another seed. In rev-vdW-DF2 its top was over 0.1 eV lower (about 14% of a typical barrier) in 24, and that much higher in 11. Only 10 of the lower ones were converged saddles that lead to the products, and those were at most 0.5 eV lower.", "As a test of the program alone, VASP made r²SCAN+rVV10 single points on the same structures for 1099 steps of smaller fragments without spin. Its barriers differed from our DFT code's by a mean 0.004 eV (0.6% of their mean size), and by at most 0.03."], "outcome": "The top is a saddle that was converged on DFT's forces, with a negative curvature along its mode. DFT relaxations from its two sides gave the structures before and after it. Those could stop at 0.05 eV/Å, so either may be a shelf and no true minimum. The saddle's mode hardly changes the reacting W–C distance, so it's mainly another motion, such as a turn, a slide or an approach to the slab.", "top_above_the_reactants_eV": {"rev-vdW-DF2": 0.59, "r²SCAN+rVV10": 0.55, "optB88-vdW": 0.66, "RPBE": 0.79, "range": "0.24 eV, 37% of their mean size (0.11 eV without RPBE)"}, "reaction_energy_eV": {"rev-vdW-DF2": 0.12, "r²SCAN+rVV10": 0.09, "optB88-vdW": 0.19, "RPBE": 0.27, "range": "0.18 eV, 107% of their mean size (0.10 eV without RPBE)", "signs": "agree"}, "rates": {"about": "By transition-state theory, at kT/h over the highest in free energy of the top and the two sides, with no tunnelling, diffusion or count of equivalent paths. Where two fragments meet, a constant is per site, and is to be multiplied by both coverages. The adsorbate's atoms vibrate harmonically on a rigid slab, with imaginary modes and those under 50 cm⁻¹ raised to that, which understates the entropy of what is loosely bound.", "°C": [200, 300, 400], "forward": {"rev-vdW-DF2_zero_point_change_to_the_top_eV": -0.03, "rev-vdW-DF2_prefactor_over_the_top_at_300_°C_per_s": "3.2e+12", "log10_rate_constant_per_s": {"rev-vdW-DF2": [6.5, 7.6, 8.3], "r²SCAN+rVV10": [7.0, 8.0, 8.7], "optB88-vdW": [5.8, 7.0, 7.8], "RPBE": [4.4, 5.8, 6.8], "range": [2.6, 2.2, 1.9], "range_without_RPBE": [1.2, 1.0, 0.9]}}, "backward": {"rev-vdW-DF2_zero_point_change_to_the_top_eV": -0.03, "rev-vdW-DF2_prefactor_over_the_top_at_300_°C_per_s": "2.1e+12", "log10_rate_constant_per_s": {"rev-vdW-DF2": [7.6, 8.4, 9.0], "r²SCAN+rVV10": [7.7, 8.5, 9.1], "optB88-vdW": [7.6, 8.4, 9.0], "RPBE": [7.0, 8.0, 8.6], "range": [0.7, 0.5, 0.5], "range_without_RPBE": [0.1, 0.1, 0.1]}}}, "in_rev-vdW-DF2": {"apart": {"W((CH3)3CN)(N(CH3)2)*": "W to 4 W; N to 1 W (×2)", "W(N(CH3)2)*": "W to 4 W; N to 1 W", "(CH3)3CN*": "N to 3 W"}, "along_the_path": {"before": {"eV_against_the_top_on_the_structures_mesh": -0.27, "parting_W1–C2_Å": 2.57, "bonded": "W to 4 W; N to 3 W; N to 1 W"}, "top": {"eV_against_the_top_on_the_structures_mesh": 0.0, "parting_W1–C2_Å": 2.6, "bonded": "W to 4 W; N to 3 W"}, "after": {"eV_against_the_top_on_the_structures_mesh": -0.27, "parting_W1–C2_Å": 3.55, "bonded": "W to 4 W; N to 3 W"}}, "at_the_top": {"bonds_to_the_slab_Å": {"W1–W(s)": [2.51, 2.53, 2.83, 3.1], "N15–W(s)": [2.07, 2.16, 2.16]}, "own_bonds_Å": {"W1–C2": 2.6, "C2–C6": 1.54, "C6–C7": 1.53, "C6–C11": 1.53, "C6–N15": 1.49, "W1–N20": 1.99, "C16–N20": 1.46, "N20–C21": 1.47}, "bader_charge_e": -0.96, "bader_charges_e": {"W1": 0.47, "C2": -0.08, "C6": 0.35, "C7": 0.01, "C11": 0.01, "N15": -1.27, "C16": 0.31, "N20": -1.09, "C21": 0.31}, "work_function_eV": {"clean": 5.02, "with_it": 3.59}, "d_band_centre_of_the_bonded_atoms_when_clean_eV": 0.0, "largest_move_of_a_slab_atom_Å": 0.1, "wavenumbers_cm-1": "67i 60 63 71 81 89 131 134 145 183 213 216 219 239 245 252 283 299 307 323 376 424 482 513 527 544 771 871 904 909 915 962 981 1005 1039 1051 1098 1116 1136 1187 1215 1225 1254 1338 1359 1368 1369 1389 1408 1413 1414 1419 1425 1430 1433 1435 1478 2614 2763 2866 2881 2910 2920 2924 2931 2980 2988 2991 2999 3003 3009 3017", "structure_Å": "W1 0.00 0.00 2.00; C2 2.14 -0.38 3.43; H3 1.83 0.65 3.10; H4 1.47 -1.20 3.06; H5 2.10 -0.41 4.53; C6 3.55 -0.65 2.88; C7 3.99 -2.05 3.35; H8 5.00 -2.28 2.98; H9 3.30 -2.82 2.97; H10 4.00 -2.09 4.45; C11 4.51 0.41 3.42; H12 5.52 0.22 3.01; H13 4.55 0.37 4.52; H14 4.20 1.42 3.10; N15 3.51 -0.60 1.38; C16 -2.66 0.45 3.46; H17 -3.52 1.07 3.15; H18 -2.80 -0.57 3.08; H19 -2.63 0.43 4.56; N20 -1.41 1.02 2.95; C21 -1.26 2.41 3.40; H22 -1.23 2.43 4.51; H23 -2.11 3.03 3.06; H24 -0.33 2.84 3.00; W(s) 1.99 -1.43 0.09; W(s) 1.03 1.20 0.05; W(s) -0.75 -1.46 0.07; W(s) -1.70 1.15 0.04; W(s) 4.79 -1.51 0.03; W(s) 3.79 1.10 0.09"}}, "run_times": ["a search for a fragment's poses with the learned potential PET-MAD (88 atoms): 579 s on 16 vCPUs (AMD EPYC).", "a search for a step's saddles with the learned potential PET-MAD (88 atoms): 895 s on 16 vCPUs (AMD EPYC).", "rev-vdW-DF2 search for a saddle and its ends in our DFT code, with the learned potential PET-MAD choosing the steps, 2 runs (88 atoms): 1,491 to 1,849 s each on 16 vCPUs (AMD EPYC, Intel Xeon).", "rev-vdW-DF2 relaxation of a slab in our DFT code (64 atoms): 78 s on 16 vCPUs (Intel Xeon).", "rev-vdW-DF2 single point on a slab in our DFT code, with a search for lower electronic states, 3 runs (64 to 88 atoms): 122 to 611 s each on 16 vCPUs (AMD EPYC, Intel Xeon).", "r²SCAN+rVV10 single point on a slab in our DFT code, with a search for lower electronic states, 2 runs (64 to 88 atoms): 151 to 476 s each on 16 vCPUs (AMD EPYC, Intel Xeon).", "optB88-vdW single point on a slab in our DFT code, with a search for lower electronic states, 2 runs (64 to 88 atoms): 45 to 91 s each on 16 vCPUs (AMD EPYC, Intel Xeon).", "RPBE single point on a slab in our DFT code, with a search for lower electronic states, 2 runs (64 to 88 atoms): 29 to 73 s each on 16 vCPUs (AMD EPYC, Intel Xeon).", "searches for saddles and their ends with a learned potential, and not DFT (88 atoms): 17 s on one shared H100.", "rev-vdW-DF2 force constants of an adsorbate by finite differences in our DFT code, 4 runs (88 atoms): 954 to 3,827 s each on 16 vCPUs (AMD EPYC, Intel Xeon)."]}